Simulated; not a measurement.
{"formula": "SnGeTe3", "space_group": "P-31m", "property": "phonon spectrum", "method": {"name": "harmonic phonons by finite displacements in r²SCAN+rVV10", "program": "The DFT code for the forces and phonopy 4.13 for the interpolation, with our own scripts for the force constants and sums", "known_error": "In our tests on crystals that r²SCAN makes metals without moments, the entropy at 298 K was typically 2% from the measured one and at worst 13% too low (13 crystals), the highest optical frequency at Γ, without any longitudinal shift, typically 4% and at worst 14% (14), and the zone's boundary wasn't tested."}, "notes": ["The force constants are from frozen waves at 4 distinct wavevectors, on a superlattice that is at least 14 Å across. The softest waves were calculated again with more k-points.", "The electrons are smeared by 0.15 eV, which weakens any anomaly that comes from the Fermi surface.", "The sums over the modes are given whether or not the crystal survives to each temperature, and leave out anharmonicity, thermal expansion and the electrons' part.", "The k-points can move a metal's low modes far: in our tests a denser mesh raised one by half in one metal, and made a large imaginary one real in another.", "An instability that the Fermi surface causes between the calculated wavevectors could be missed, as could a weak one to a uniform strain.", "The Debye temperature is that of a Debye spectrum with the same mean frequency, and can lie far from the usual one, which rests on the sound waves.", "The dispersion's lines are in the reciprocal axes of the conventional cell, and run from Γ up to the wave that doubles the primitive cell. A point with * is interpolated, which is least sure for the lowest branches, and can make a real mode imaginary.", "The values leave out spin–orbit coupling."], "caution": "The crystal's structure or ground state is in some doubt; see the notes after the results.", "structure": {"cell": {"a": 7.153, "c": 7.173}, "sites": [["Sn", "2c", "1/3", "2/3", 0], ["Ge", "2e", 0, 0, 0.1691], ["Te", "6k", 0.3438, 0, 0.2791]], "relaxed_in": "r²SCAN+rVV10", "starting_structure": "a calculated one from the Alexandria database"}, "values": {"has_imaginary_modes": false, "highest_frequency_cm-1": 276, "optical_frequencies_at_gamma_cm-1": [30, 58, 66, 66, 67, 67, 68, 70, 70, 89, 95, 95, 99, 99, 105, 106, 106, 112, 112, 130, 142, 182, 225, 225, 228, 228, 276], "frequencies_at_zone_boundary_cm-1": {"A": [20, 20, 37, 38, 38, 64, 64, 64, 66, 66, 71, 71, 92, 92, 93, 93, 94, 100, 106, 106, 118, 118, 127, 148, 185, 226, 226, 227, 227, 275], "M": [31, 32, 47, 47, 48, 54, 60, 61, 63, 67, 72, 75, 86, 87, 88, 91, 97, 101, 112, 116, 116, 121, 131, 132, 170, 226, 227, 227, 229, 275], "L": [34, 39, 43, 47, 47, 51, 53, 59, 67, 70, 75, 78, 86, 88, 91, 98, 100, 100, 107, 118, 118, 118, 128, 131, 170, 226, 226, 226, 229, 276]}, "dispersion_cm-1": {"(ζ, 0, 0)": {"ζ = 0": [0, 0, 0, 30, 58, 66, 66, 67, 67, 68, 70, 70, 89, 95, 95, 99, 99, 105, 106, 106, 112, 112, 130, 142, 182, 225, 225, 228, 228, 276], "ζ = 1/4*": [10, 27, 35, 39, 54, 56, 61, 63, 63, 71, 75, 75, 83, 87, 95, 97, 98, 103, 105, 112, 117, 122, 130, 137, 174, 226, 226, 227, 228, 275], "ζ = 1/2": [31, 32, 47, 47, 48, 54, 60, 61, 63, 67, 72, 75, 86, 87, 88, 91, 97, 101, 112, 116, 116, 121, 131, 132, 170, 226, 227, 227, 229, 275]}, "(ζ, ζ, 0)": {"ζ = 0": [0, 0, 0, 30, 58, 66, 66, 67, 67, 68, 70, 70, 89, 95, 95, 99, 99, 105, 106, 106, 112, 112, 130, 142, 182, 225, 225, 228, 228, 276], "ζ = 1/3*": [35, 37, 37, 45, 45, 51, 62, 62, 67, 67, 73, 82, 82, 84, 89, 89, 96, 104, 104, 106, 123, 125, 125, 137, 171, 226, 226, 228, 228, 275], "ζ = 1/2": [31, 32, 47, 47, 48, 54, 60, 61, 63, 67, 72, 75, 86, 87, 88, 91, 97, 101, 112, 116, 116, 121, 131, 132, 170, 226, 227, 227, 229, 275]}, "(0, 0, ζ)": {"ζ = 0": [0, 0, 0, 30, 58, 66, 66, 67, 67, 68, 70, 70, 89, 95, 95, 99, 99, 105, 106, 106, 112, 112, 130, 142, 182, 225, 225, 228, 228, 276], "ζ = 1/4*": [14, 14, 26, 30, 57, 61, 65, 65, 67, 67, 70, 70, 92, 93, 93, 98, 98, 103, 105, 105, 115, 115, 129, 145, 184, 225, 225, 227, 227, 275], "ζ = 1/2": [20, 20, 37, 38, 38, 64, 64, 64, 66, 66, 71, 71, 92, 92, 93, 93, 94, 100, 106, 106, 118, 118, 127, 148, 185, 226, 226, 227, 227, 275]}}, "density_of_states": {"bin_width_cm-1": 20, "percent_of_modes": [1, 9, 12, 18, 17, 12, 10, 1, 3, 0, 0, 13, 0, 3]}, "mean_frequency_cm-1": 110, "mean_frequency_by_element_cm-1": {"Sn": 90, "Ge": 183, "Te": 91}, "debye_temperature_of_the_mean_frequency_K": 210, "widest_gap_cm-1": 46, "branch_groups": [{"branches": 24, "range_cm-1": [0, 148], "kinetic_energy_percent": {"Te": 68, "Sn": 24}}, {"branches": 1, "range_cm-1": [170, 185], "kinetic_energy_percent": {"Te": 54, "Ge": 38}}, {"branches": 4, "range_cm-1": [225, 229], "kinetic_energy_percent": {"Ge": 72, "Te": 27}}, {"branches": 1, "range_cm-1": [275, 276], "kinetic_energy_percent": {"Ge": 96}}], "zero_point_energy_meV_per_atom": 20.4, "vibrational_free_energy_meV_per_atom": {"50 K": 19, "100 K": 11, "200 K": -20, "298 K": -62, "600 K": -234, "1000 K": -523}, "vibrational_entropy_J_per_K_mol_atoms": {"50 K": 9.3, "100 K": 21.0, "200 K": 36.2, "298 K": 45.7, "600 K": 62.8, "1000 K": 75.5}, "isochoric_heat_capacity_J_per_K_mol_atoms": {"50 K": 13.3, "100 K": 19.9, "200 K": 23.3, "298 K": 24.2, "600 K": 24.8, "1000 K": 24.9}, "isochoric_specific_heat_at_298_K_J_per_g_K": 0.211, "mean_on_site_force_constant_N_per_m": {"Sn": 67, "Ge": 172, "Te": 80}, "rms_displacement_along_one_axis_at_298_K_Å": {"Sn": 0.14, "Ge": 0.122, "Te": 0.133}, "rms_displacement_along_one_axis_at_0_K_Å": {"Sn": 0.045, "Ge": 0.044, "Te": 0.044}, "rms_displacement_by_axis_at_298_K_Å": {"Sn": {"c": 0.168, "perpendicular to c": 0.123}, "Ge": {"c": 0.138, "perpendicular to c": 0.114}, "Te": {"c": 0.141, "perpendicular to c": 0.129}}}, "ground_state": {"method": "r²SCAN+rVV10", "program": "dft", "energy_above_hull_meV_per_atom": 0, "magnetic_order": "none"}, "notes_on_the_results": {"notes": ["The zone's boundary is listed only where a wave doubles the cell. The softest mode there has 63% of its kinetic energy on Te, 25% on Sn and 12% on Ge, and moves the atoms mostly perpendicular to c. Sn moves furthest.", "The remaining notes are on the crystal's structure and ground state.", "Learned potentials relaxed some other structures of this formula and put them higher, and DFT didn't calculate them, so one may still be lower."]}, "run_times": {"this_property": ["r²SCAN+rVV10 single point (10 atoms, 6×6×6 k-mesh): 21 s on 4 vCPUs (AMD EPYC).", "r²SCAN+rVV10 single point, 35 runs: from 12 s (10 atoms, 8×8×8 k-mesh) to 1.9 min (20 atoms, 256 k-points) on 16 vCPUs (AMD EPYC), summing to 31 min.", "phonopy, phonon spectrum and thermal properties from given force constants (10 atoms): 1 s on 4 vCPUs (AMD EPYC).", "phonopy, phonon density of states from given force constants (10 atoms): 2 s on 4 vCPUs (AMD EPYC).", "phonopy, phonon dispersion from given force constants (10 atoms): 2 s on 4 vCPUs (AMD EPYC).", "Together these used 8.3 vCPU-hours."]}}